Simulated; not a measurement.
{"formula": "Ag3MoO3F3", "space_group": "R3", "property": "effective masses", "method": {"name": "r²SCAN without spin–orbit coupling or phonons, as the bare bands' conductivity masses, averaged over each edge's carriers at 300 K", "program": "The DFT code and BoltzTraP2 26.3.1", "known_error": "We have no test on bands as narrow as its holes', whose masses depend strongly on the functional, and whose real carriers often hop as small polarons, while in our tests the electrons' masses of 12 semiconductors were 8% off HSE06's."}, "notes": ["A carrier's mass is the harmonic mean over directions.", "The distance to the next band is the least at one k-point, among the states within 0.1 eV of the edge.", "Values are capped at 50 mₑ. A heavier mass is only rough, and the interpolation's noise can make it far too light.", "Coordinates of k are in the reciprocal axes of the conventional cell.", "The remaining notes are on the crystal's structure and ground state.", "r²SCAN puts Cu's and Ag's filled d levels too high, so such a compound's gap is typically 0.8 to 1.5 eV too narrow, and can close."], "values": {"electron_mass_mₑ": 1.1, "electron_masses_by_direction_mₑ": {"in the ab plane": 0.77, "along c": 19}, "electron_density_of_states_mass_mₑ": 2.6, "effective_density_of_conduction_states_at_300_K_per_cm3": 1e+20, "conduction_bottom_at": "near k = (0, 0, 0.6)", "distance_to_the_next_conduction_band_eV": 0.67, "hole_mass_mₑ": 3.8, "hole_masses_by_direction_mₑ": {"in the ab plane": 2.6, "along c": "over 50"}, "hole_density_of_states_mass_mₑ": 12, "effective_density_of_valence_states_at_300_K_per_cm3": 1.1e+21, "valence_top_at": "near k = (0.65, −0.35, 0.55)", "distance_to_the_next_valence_band_eV": 0.17}, "structure": {"cell": {"a": 5.918, "c": 13.725}, "sites": [["Ag", "3a", 0, 0, 0], ["Ag", "3a", 0, 0, 0.2258], ["Ag", "3a", 0, 0, 0.4858], ["Mo", "3a", 0, 0, 0.7522], ["O", "9b", 0.0285, 0.2842, 0.8062], ["F", "9b", 0.0928, 0.6929, 0.313]], "relaxed_in": "r²SCAN", "starting_structure": "a calculated one from the Open Quantum Materials Database"}, "ground_state": {"method": "r²SCAN", "program": "dft", "energy_above_hull_meV_per_atom": 0, "magnetic_order": "none"}, "notes_on_the_results": {"notes": ["Holes, whose edge lies at a point near k = (0.65, −0.35, 0.55): 2.58 mₑ in the ab plane and 68 along c, with a harmonic mean of 3.80. Their density-of-states mass, with all bands and valleys, is 12.3 mₑ. At the edge's own wavevector, the next band lies 0.36 eV lower. Among the states within 0.1 eV of the edge, that vertical distance falls to about 0.17 eV."]}, "run_times": {"this_property": ["r²SCAN single point with band energies, 2 runs (10 atoms, 4×4×4 k-mesh): 5 s (bands at 2 k-points) and 11 s (bands at 74 k-points) on 4 vCPUs (AMD EPYC).", "r²SCAN single point with band energies, 4 runs (10 atoms, 4×4×4 k-mesh): from 8 s (bands at 256 k-points) to 14 s (bands at 320 k-points) on 16 vCPUs, summing to 46 s.", "BoltzTraP2, band interpolation and Boltzmann transport (10 atoms, 4 bands, 585 irreducible k-points): 6 s on 4 vCPUs (Intel Xeon).", "Together these used 14 vCPU-minutes."]}}